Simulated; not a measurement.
{"formula": "K3Ta3O6(BO3)2", "space_group": "P-62m", "property": "Seebeck coefficient against doping and temperature", "of": {"carriers": "electrons"}, "method": {"name": "Boltzmann equation at a constant relaxation time, on HSE06's bands with spin–orbit coupling, as our own script fitted them to its levels and r²SCAN's", "program": "The DFT code and BoltzTraP2 26.3.1", "known_error": "In our only tests with gaps over 1 eV in r²SCAN, on three oxides and TiCoSb, whose gaps reach 2.2 eV, it fell short of all 14 measured coefficients, typically by a third."}, "notes": ["BoltzTraP2 interpolated the bands from 140 k-points that symmetry leaves distinct, and misses further points near the edges by about 2 meV.", "Each mass is that of one parabolic band with as many electrons and the same conductivity or Seebeck coefficient.", "The values without an axis are for grains of all orientations side by side.", "While one sign of carrier conducts, the coefficient depends on how the relaxation time changes with energy, and not on its length. The second set of values has scattering in proportion to the density of states, which in doped crystals missed measurements by more, nearly always falling short, and sometimes had the wrong sign.", "Doping only moves the Fermi level in the static crystal's bands, which is crude at 10²¹ per cm³. Phonon drag and polarons are left out, and whether the crystal can be so doped or so heated isn't calculated.", "The remaining notes are on the crystal's structure and ground state.", "In a wide-gap oxide of Ti, V, Nb, Ta, Mo or W, the gap in r²SCAN is typically 0 to 15% below the measured edge of absorption, by our tests."], "structure": {"cell": {"a": 8.804, "c": 3.904}, "sites": [["K", "3f", 0.4045, 0, 0], ["Ta", "3g", 0.7537, 0, 0.5], ["B", "2d", "1/3", "2/3", 0.5], ["O", "3f", 0.7367, 0, 0], ["O", "3g", 0.1802, 0, 0.5], ["O", "6k", 0.1879, 0.6846, 0.5]], "relaxed_in": "r²SCAN", "starting_structure": "a measured one from the Crystallography Open Database"}, "values": {"net_doping_per_cm3": [1e+18, 1e+19, 1e+20, 1e+21], "seebeck_coefficient_microvolt_per_K": {"300 K": [-434, -242, -92, -29], "600 K": [-544, -348, -175, -68], "900 K": [-618, -422, -237, -101]}, "seebeck_coefficient_with_scattering_by_density_of_states_microvolt_per_K": {"300 K": [-377, -189, -43, -23], "600 K": [-467, -271, -93, -28], "900 K": [-527, -330, -145, -44]}, "seebeck_coefficient_by_axis_microvolt_per_K": {"a": {"300 K": [-428, -236, -80, 13], "600 K": [-520, -323, -143, -17], "900 K": [-574, -377, -188, -40]}, "c": {"300 K": [-439, -247, -101, -39], "600 K": [-561, -366, -196, -80], "900 K": [-643, -446, -262, -115]}}, "conductivity_over_relaxation_time_1e18_per_ohm_m_s": {"300 K": [0.046, 0.46, 4.2, 26], "600 K": [0.041, 0.41, 3.7, 25], "900 K": [0.035, 0.35, 3.3, 24]}, "conductivity_over_relaxation_time_by_axis_1e18_per_ohm_m_s": {"a": {"300 K": [0.033, 0.32, 2.7, 7.2], "600 K": [0.026, 0.26, 2.2, 7.2], "900 K": [0.019, 0.19, 1.6, 6.8]}, "c": {"300 K": [0.074, 0.73, 7.1, 62], "600 K": [0.071, 0.7, 6.9, 61], "900 K": [0.067, 0.67, 6.6, 60]}}, "fermi_level_above_the_conduction_band_bottom_eV": {"300 K": [-0.06, 0.0, 0.11, 0.34], "600 K": [-0.19, -0.07, 0.08, 0.33], "900 K": [-0.35, -0.17, 0.03, 0.31]}, "conductivity_mass_in_electron_masses": {"300 K": [0.61, 0.61, 0.67, 1.1], "600 K": [0.69, 0.69, 0.75, 1.1], "900 K": [0.8, 0.81, 0.86, 1.2]}, "seebeck_mass_in_electron_masses": {"300 K": [0.63, 0.63, 0.7, 0.97], "600 K": [0.74, 0.75, 0.83, 1.2], "900 K": [0.88, 0.88, 0.94, 1.2]}, "highest_power_factor_over_relaxation_time_1e10_W_per_m_K2_s": {"300 K": 4.9, "600 K": 14, "900 K": 26}, "doping_at_that_power_factor_per_cm3": {"300 K": 4e+20, "600 K": 4e+20, "900 K": 6e+20}, "seebeck_coefficient_at_that_power_factor_microvolt_per_K": {"300 K": -61, "600 K": -109, "900 K": -125}, "with_a_coefficient_of_at_least_100_microvolt_per_K": {"highest_power_factor_over_relaxation_time_1e10_W_per_m_K2_s": {"300 K": 3.6}, "doping_at_that_power_factor_per_cm3": {"300 K": 6e+19}, "seebeck_coefficient_at_that_power_factor_microvolt_per_K": {"300 K": -118}}, "gap_of_these_bands_eV": 4.21}, "ground_state": {"method": "r²SCAN", "program": "dft", "energy_above_hull_meV_per_atom": 0, "magnetic_order": "none"}, "notes_on_the_results": {"notes": ["The bands are r²SCAN's, corrected by a fit to HSE06's own levels at 48 k-points. Near the edges the fit misses a point that is left out of it by about 9 meV, on average.", "The bands have a gap of 4.21 eV, against a gap of 3.22 eV in r²SCAN with spin–orbit coupling.", "Within 0.3 eV of their bottom, the conduction bands have minima at Γ (one valley) and at M (3 valleys, in one spin–orbit branch, 0.21 eV higher). Near the valence band's top the fit misses one of HSE06's own levels by 29 meV. Valleys with a barrier of under 15 meV between them count as one. Where the coupling parts the spins, a valley that is named for a point may lie beside it.", "The highest power factor is sought among the dopings of 10¹⁷ to 10²¹ per cm³ that give the coefficient the carriers' own sign, and leave the Fermi level within 0.5 eV of the gap. At 300 K its coefficient is under 100 μV/K in size, so the carriers' own conduction of heat would leave a poor thermoelectric."]}, "run_times": {"this_property": ["r²SCAN+SOC single point with band energies, 6 runs (20 atoms, 54 k-points): from 13 s (bands at 6 k-points) to 47 s (bands at 50 k-points) on 16 vCPUs (AMD EPYC), summing to 2.8 min.", "Gaussian-process model of a hybrid's correction to the bands, 4 runs: 1 to 2 s each on 4 vCPUs (AMD EPYC), summing to 6 s.", "HSE06+SOC single point with band energies, 4 runs (20 atoms, 20 k-points, light settings): from 4.5 min to 13 min (both of those: bands at 9 k-points) on 16 vCPUs, summing to 30 min.", "BoltzTraP2, band interpolation and Boltzmann transport (20 atoms, 28 bands, 140 irreducible k-points): 7 s on 4 vCPUs (AMD EPYC).", "BoltzTraP2, band interpolation and search for valleys (20 atoms, 28 bands, 140 irreducible k-points): 4 s on 4 vCPUs (AMD EPYC).", "Together these used 8.7 vCPU-hours."]}}